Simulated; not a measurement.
{"formula": "ScZrCo2", "space_group": "P4/mmm", "property": "plasma frequency and Fermi velocity", "method": {"name": "r²SCAN", "program": "The DFT code and BoltzTraP2 26.3.1", "known_error": "In our tests on 28 metals, its plasma frequencies missed the measured ones by 13% in the median and were mostly too high, most of all in the magnets Fe and FeSn, at 1.7 and 2.6 times the measured."}, "notes": ["BoltzTraP2 interpolated the bands from 288 irreducible k-points. The sums over the Fermi surface are at 300 K, without spin–orbit coupling. The plasma frequency is Drude's, unscreened. All electrons are taken to have one mean free path λ, which isn't calculated. Correlations that make electrons heavier are left out.", "These are the figures of the magnetic order that is given, and can change much with that order.", "The remaining notes are on the crystal's structure and ground state.", "r²SCAN puts the magnetic metals Cr, Fe and Co too low in energy beside many of their compounds, so one that has been made can seem unstable, most of all where that element is among its competing phases.", "r²SCAN can give a metal moments that are too large, or that the real one lacks, and can choose the wrong order."], "structure": {"cell": {"a": 3.181, "c": 6.36}, "sites": [["Sc", "1a", 0, 0, 0], ["Zr", "1b", 0, 0, 0.5], ["Co", "2h", 0.5, 0.5, 0.2564]], "relaxed_in": "r²SCAN", "starting_structure": "a guess, made by putting other elements into a known structure and scaling its cell"}, "values": {"plasma_frequency_eV": 4.44, "rms_fermi_velocity_1e5_m_per_s": 5.58, "resistivity_times_mean_free_path_1e-16_ohm_m2": 14.3, "lowest_plasma_frequency_eV": 4.41, "highest_plasma_frequency_eV": 4.49, "resistivity_times_mean_free_path_along_best_axis_1e-16_ohm_m2": 14.3, "resistivity_times_mean_free_path_along_worst_axis_1e-16_ohm_m2": 14.3, "spin_polarisation_of_current_percent": 56}, "ground_state": {"method": "r²SCAN", "program": "dft", "energy_above_hull_meV_per_atom": 7, "magnetic_order": "ferromagnetic"}, "notes_on_the_results": {"notes": ["The plasma frequency is 4.41 eV in the ab plane and 4.49 along c, with a root mean square of 4.44.", "The mean plasma frequency is 3.92 eV for the majority spin and 2.08 eV for the minority spin, which add in squares. In these sums the two spins have 0.30 and 0.09 states per eV and atom, with root-mean-square velocities of 5.61 and 5.46 × 10⁵ m/s. With one relaxation time, the current's spin polarisation is 56%, in favour of the majority spin.", "The remaining notes are on the crystal's structure and ground state.", "The crystal lies 7 meV per atom above another structure of this formula, one from the Materials Project in space group Fm-3m."]}, "run_times": {"this_property": ["r²SCAN single point with band energies, 3 runs (4 atoms, 3,150 k-points, spin-polarised): from 7 s (bands at 126 k-points) to 19 s (bands at 288 k-points) on 16 vCPUs, summing to 42 s.", "BoltzTraP2, band interpolation and Boltzmann transport, 2 runs (4 atoms, 7 bands): 8 s (126 irreducible k-points) and 10 s (288 irreducible k-points) on 4 vCPUs (AMD EPYC).", "Together these used 12 vCPU-minutes."]}}